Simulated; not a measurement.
{"formula": "Bi2Se2S", "space_group": "R3m", "property": "point defect", "of": {"defect": "interstitial H"}, "method": {"name": "r²SCAN+rVV10 supercell at one k-point, searched from several starting structures in PBEsol, corrected for its size, and set against HSE06's band edges", "program": "VASP 6.6.1, with our DFT code for the band edges and the permittivity, and pydefect 0.10.1 for the correction", "known_error": "Hydrogen's levels were 0.07 eV from measured ones on average in eight semiconductors; formation energies were 0.5 eV off for Schottky and Frenkel pairs, nearly all in halides, and a like calculation of neutral oxygen vacancies was 0.8 eV off."}, "notes": ["Charges from +1 to −1 were calculated, in a supercell of 50 atoms whose images lie 10.9 Å apart. There, at one mean-value k-point, away from Γ, VASP relaxed twelve defect structures with PBEsol, and then, with r²SCAN+rVV10, the best at each charge that the defect held. A relaxation stops, often at its first step in the second functional, once it is predicted to gain under 4 meV more in the first or 8 meV in the second, and that gain is counted. One that runs out of steps may have up to 50 meV left. The size correction (after Kumagai and Oba) uses a static permittivity of 13 to 83 by axis.", "H₂ is taken as no richer than at 1000 K and 1 bar, and all else is at 0 K. Steam and hydrogen's other gaseous compounds are counted only as solids at 0 K, so in a crystal that hydrogen reduces easily the true formation energy is higher.", "Only its likeliest places were calculated, so a lower one may have been missed. Only the nearest neighbours are listed, so longer bonds may be left out.", "The remaining notes are on the crystal's structure and ground state.", "The ground state's two gaps alone don't show whether spin–orbit coupling has inverted the bands.", "Without spin–orbit coupling, the gap in r²SCAN+rVV10 of a compound of Pb, Bi or Po can be far wider than the real one, as it is in PbTe and Bi₂Te₃.", "With spin–orbit coupling a gap in r²SCAN+rVV10 is usually too narrow, unless the bands are inverted, so it needn't be nearer the real one than the gap without."], "structure": {"cell": {"a": 4.104, "c": 28.899}, "sites": [["Bi", "3a", 0, 0, 0], ["Bi", "3a", 0, 0, 0.1981], ["Se", "3a", 0, 0, 0.3876], ["Se", "3a", 0, 0, 0.5985], ["S", "3a", 0, 0, 0.8168]], "relaxed_in": "r²SCAN+rVV10", "starting_structure": "a calculated one from the Open Quantum Materials Database"}, "values": {"host_band_gap_eV": 1.11, "stable_charges": [1, 0], "transition_levels": [{"charges": "+1/0", "above_valence_band_eV": 1.11, "below_conduction_band_eV": 0.0, "kind": "shallow donor"}], "formation_energy_with_fermi_level_at_valence_band_top_eV": {"+1": 0.13, "0": 1.24, "-1": 2.57}, "formation_energy_with_fermi_level_in_mid_gap_eV": 0.69, "growth_for_these_energies": {"favours_the_defect": "most", "chemical_potentials_from_elements_at_0_K_eV": {"H": -0.71}, "in_equilibrium_with": ["H₂ gas at 1000 K and 1 bar"]}}, "ground_state": {"method": "r²SCAN+rVV10", "program": "our DFT code", "energy_above_hull_meV_per_atom": 23, "magnetic_order": "none"}, "notes_on_the_results": {"notes": ["Aligned by the mean electrostatic potential, HSE06's valence-band top lies 0.19 eV below r²SCAN+rVV10's, and its conduction-band bottom 0.06 eV above r²SCAN+rVV10's, whose gap is 0.87 eV with the supercell's settings. These values leave out spin–orbit coupling, which narrows the ground state's gap by 0.65 eV. Unless it is said below, a deep level stays put while those edges move, so its depth changes by that edge's shift.", "The level (+1/0) is shallow: no deeper state of its electron was found by a search that began in PBEsol, and a hydrogen-like model with a calculated band mass of 0.21 free-electron masses binds it by under 0.01 eV. No negative state was found to be stable in the gap (though the crossing (+1/−1) lies only 0.11 eV inside the conduction band).", "At a charge of +1, it has 1 S at 1.38 Å.", "At a charge of −1 it or the atoms near it can rearrange, but the best such structure that was found misses being stable by 0.22 eV where it comes nearest: it has 1 Bi at 1.81 Å, and one Bi atom has moved 0.8 Å towards it.", "The remaining notes are on the crystal's structure and ground state.", "The crystal lies 23 meV per atom above another structure of this formula, one built by analogy with a form of Bi₂Te₂S, in space group R-3m."]}, "run_times": {"this_property": ["Our DFT code, r²SCAN single point, 2 runs (5 atoms): 7 s (100 k-points) and 9 s (338 k-points) on 4 vCPUs (AMD EPYC).", "Our DFT code, r²SCAN single point with band energies, 2 runs (5 atoms, 200 k-points): 10 s (bands at 7 k-points) and 19 s (bands at 104 k-points) on 4 vCPUs (AMD EPYC).", "Our DFT code, HSE06 single point with band energies (5 atoms, 121 k-points, bands at 5 k-points): 90 s on 16 vCPUs (AMD EPYC).", "Our DFT code, r²SCAN single point with band energies (5 atoms, 144 k-points, bands at 4 k-points): 7 s on 4 vCPUs (AMD EPYC).", "Our DFT code, r²SCAN DFPT Γ-point phonons, permittivity and Born charges with their ground state (5 atoms, 200 k-points, 675-point k-mesh for the density and further k-points of its own for the field's response): 69 s on 16 vCPUs (AMD EPYC).", "pydefect, finite-size charge corrections, 12 runs: 2 to 3 s each on 4 vCPUs, summing to 26 s.", "Its runs, timed or not, include those on the perfect crystal, and any on an element, but not those behind its hull of competing phases."]}}